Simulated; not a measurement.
{"material": "amorphous Ge₄₁Ga₁₅Se₂₂Te₂₂", "family": "selector and phase-change alloys", "design": {"base": "Ge", "second": "Te", "second_percent": 22, "third": "Ga", "third_percent": 15, "fourth": "Se", "fourth_percent": 22}, "nominal_atomic_percent": {"Ga": 15.0, "Ge": 41.0, "Se": 22.0, "Te": 22.0}, "method": "One cell of this glass, which learned potentials quenched from the melt and DFT then relaxed. One cell's values scatter about the glass's. The melts were cooled under a load, which was chosen to bring six trial glasses near their measured densities. So fast a quench leaves more disorder than a real glass has, and the composition may really crystallise or unmix. The cells were relaxed in r²SCAN+rVV10 at one k-point, without spin, first by VASP and then more tightly by our DFT code, which moved this cell's atoms by up to 0.26 Å. The density, the neighbours, the spectrum and HSE06's levels are our DFT code's, of the cells as it left them. The moduli, the formation energy and any dielectric constant are VASP's, of the cells as VASP had left them. A cell counts as relaxed if no force is over 0.15 eV/Å. A learned potential proposes how the ions follow a strain or a field, and directions in which it slides are pinned. That can leave one cell's modulus a fifth too high. The moduli are Voigt's averages, an upper bound. Neighbours are counted within 0.4 Å of the sum of their covalent radii but not across four-membered rings, and their means are over the atoms. The mean bond length averages each kind of bond's median. The formation energy is from the elements' crystals and molecules, whose runs had their own cutoff and k-meshes, with no correction. The electrons' responses are plain r²SCAN's. The spectrum is our DFT code's, of independent electrons on a 2×2×2 mesh, with the empty bands raised by HSE06's shift. Tauc's line is fitted where α is 100,000 to 400,000 per cm. The index is at 1550 nm, from that spectrum alone. The index leaves out the defects' absorption, below the Tauc gap or under 0.25 eV in r²SCAN. From that cut up to the foot of the range of Tauc's fit, or to 0.2 eV above the cut if that is higher, ε₂ is capped by a curve of Tauc's form, (1 − cut/E)², which is scaled to meet the spectrum there, so that ε₂ falls to zero with no step. That shape is a choice. The cut, and the share of ε₂ that the cap keeps, are the whole glass's. A nearly gapless cell's index can be a fifth from the others'. In plain r²SCAN this cell's gap is 0.76 eV at Γ, but 0.27 eV on the spectrum's mesh, so a gap at Γ overstates its band gap.", "check_against_measurements": {"summary": "Against measurements on chalcogenide films and glasses, this method's mean error, and its root-mean-square error in a change, were: density 3% low and 4% (32 cases, and 1 with no value); Young's modulus 14% low and 20% (32 cases); index 7% high and 11% (18 cases); dielectric constant κ 4% high and 24% (8 cases, and 2 with no value); Tauc gap 22% low and 29% (27 cases). Over amorphous materials of all sorts, they were 1% high and 2% for 50 bond lengths, and 1% high and 13% for 53 coordination numbers. Between like materials the Tauc gap did no better than predicting no change. There were too few cases to judge dielectric constant κ. No formation energy or thermal conductivity was compared. The check didn't have the cap on the spectrum, or our DFT code's relaxation, spectra and levels, so the errors with those are untested.", "properties": {"density": {"bar": "met", "least_change_taken_as_resolved": "10%"}, "Young's modulus": {"bar": "missed, with an error in a change of 20%, against a bar of 13% and 44% for predicting no change", "least_change_taken_as_resolved": "22%"}, "refractive index": {"bar": "missed, with an error in a change of 11%, against a bar of 3.5% and 22% for predicting no change", "least_change_taken_as_resolved": "13%"}, "mean bond length": {"bar": "missed, with an error in a change of 2.7% among films, against a bar of 2% and 22% for predicting no change", "least_change_taken_as_resolved": "4%"}, "mean coordination number": {"bar": "missed, with an error in a change of 13% (15% among films), against a bar of 10% and 69% for predicting no change", "least_change_taken_as_resolved": "17%"}}, "failed": {"Tauc gap, between like materials": "an error in a change of 29%, against a bar of 9% and 24% for predicting no change"}}, "atoms_in_the_cell": {"Ga": 16, "Ge": 41, "Se": 22, "Te": 22}, "density_g_per_cm3": 5.218, "youngs_modulus_gpa": null, "mean_coordination": 3.327, "mean_bond_length_angstrom": 2.557, "formation_energy_ev_per_atom": -0.129, "refractive_index": 4.158, "tauc_gap_ev": null, "bulk_modulus_gpa": null, "shear_modulus_gpa": null, "hse06_gap_between_levels_at_gamma_ev": 1.004, "failures": ["It gave no response to a field. As VASP had left it, its gap in r²SCAN is under 0.25 eV on the spectrum's finer mesh, which is too narrow for a finite field, and its response is left out."], "structure_from_the_learned_potential": {"cubic_cell_side_angstrom": 14.045, "positions_angstrom": {"Ga": [[2.555, 11.903, 2.027], [2.687, 1.889, 6.558], [6.955, 4.083, 1.462], [8.641, 9.849, 11.814], [12.264, 4.913, 13.423], [7.782, 3.026, 11.444], [1.339, 12.002, 5.733], [5.444, 7.832, 5.931], [7.599, 0.983, 13.613], [12.67, 9.086, 5.613], [8.393, 12.362, 4.694], [4.739, 6.469, 0.287], [11.652, 5.018, 4.231], [11.681, 8.804, 13.741], [5.682, 13.815, 11.319], [4.198, 10.737, 5.127]], "Ge": [[3.903, 14.041, 2.153], [6.902, 8.153, 9.696], [0.945, 3.851, 2.75], [5.496, 12.426, 0.926], [0.857, 7.974, 1.501], [4.863, 3.761, 4.38], [10.842, 6.567, 0.421], [13.585, 13.821, 2.174], [12.519, 8.891, 11.39], [4.371, 5.133, 7.956], [5.949, 10.44, 8.322], [0.105, 6.86, 11.191], [11.456, 10.869, 10.02], [0.321, 11.777, 1.017], [8.206, 9.58, 1.637], [12.505, 12.08, 7.953], [10.123, 6.231, 2.75], [3.017, 13.461, 6.799], [12.902, 5.511, 7.717], [5.811, 5.883, 9.865], [11.992, 13.347, 5.744], [13.104, 9.717, 1.449], [8.738, 6.759, 13.326], [3.001, 8.239, 0.211], [10.737, 1.393, 6.411], [9.608, 2.03, 3.038], [1.643, 0.268, 11.764], [2.172, 4.899, 8.927], [13.814, 2.622, 11.036], [1.685, 6.338, 3.29], [4.559, 12.584, 8.598], [7.379, 10.642, 6.139], [11.762, 9.922, 3.522], [10.742, 12.115, 4.003], [8.898, 8.689, 5.89], [4.325, 5.898, 11.901], [6.771, 8.032, 0.133], [9.711, 8.549, 3.464], [0.136, 12.492, 12.696], [0.674, 1.851, 1.188], [12.373, 0.759, 10.072]], "Se": [[6.294, 9.321, 12.133], [6.083, 9.479, 4.265], [4.582, 4.46, 1.634], [3.985, 9.376, 7.211], [7.911, 5.379, 3.191], [6.418, 14.031, 9.076], [0.086, 10.421, 7.105], [7.469, 6.958, 6.825], [0.037, 13.67, 8.793], [7.379, 1.677, 1.869], [4.164, 10.29, 1.043], [4.8, 13.045, 5.178], [12.861, 3.088, 3.516], [9.445, 1.58, 12.272], [7.454, 4.753, 13.214], [7.073, 12.697, 13.057], [2.612, 0.984, 0.015], [2.079, 10.412, 4.034], [2.679, 2.503, 4.156], [7.572, 11.939, 2.29], [0.058, 13.875, 4.641], [9.775, 10.405, 13.917]], "Te": [[12.665, 2.259, 13.588], [0.588, 3.155, 7.785], [0.662, 5.742, 0.06], [1.002, 7.222, 8.634], [10.977, 8.284, 7.464], [12.14, 4.813, 10.679], [7.852, 4.306, 9.283], [9.38, 7.458, 10.865], [5.053, 2.743, 7.312], [10.562, 4.08, 6.444], [2.494, 4.057, 11.342], [2.926, 8.14, 11.61], [10.051, 0.793, 8.815], [8.352, 0.952, 5.249], [13.69, 6.61, 5.095], [8.875, 11.456, 9.825], [3.64, 6.008, 5.482], [10.907, 13.789, 1.959], [3.532, 12.35, 11.138], [0.602, 10.439, 11.204], [5.474, 2.116, 12.432], [11.679, 12.887, 11.896]]}}, "structure_relaxed_by_dft": {"cubic_cell_side_angstrom": 14.008, "positions_angstrom": {"Ga": [[2.516, 11.97, 1.96], [2.672, 1.79, 6.682], [7.016, 4.055, 1.43], [8.54, 9.755, 11.718], [12.27, 4.921, 13.392], [7.795, 3.01, 11.357], [1.288, 11.936, 5.676], [5.415, 7.747, 5.774], [7.516, 1.011, 13.554], [12.749, 9.053, 5.519], [8.341, 12.365, 4.669], [4.734, 6.478, 0.309], [11.714, 5.154, 4.365], [11.651, 8.818, 13.602], [5.625, 13.766, 11.236], [4.131, 10.665, 5.014]], "Ge": [[3.866, 0.113, 2.18], [7.195, 8.046, 9.11], [0.988, 3.835, 2.937], [5.498, 12.479, 0.924], [0.854, 8.106, 1.539], [4.899, 3.592, 4.213], [10.887, 6.588, 0.452], [13.52, 13.86, 2.313], [12.459, 8.74, 11.242], [4.331, 5.012, 7.953], [5.85, 10.276, 8.242], [0.417, 6.757, 11.264], [11.437, 10.806, 10.091], [0.269, 11.902, 1.002], [8.228, 9.584, 1.616], [12.422, 11.778, 7.939], [10.183, 6.22, 2.771], [2.985, 13.33, 6.778], [12.711, 5.217, 7.982], [5.886, 5.944, 9.695], [11.785, 13.281, 5.954], [13.054, 9.8, 1.326], [8.751, 6.726, 13.364], [2.98, 8.252, 0.174], [10.924, 1.678, 6.318], [9.636, 2.029, 3.053], [1.658, 0.361, 11.717], [2.064, 4.851, 8.824], [13.732, 2.558, 11.014], [1.776, 6.427, 3.224], [4.471, 12.408, 8.597], [7.279, 10.621, 6.079], [11.795, 9.922, 3.457], [10.723, 12.03, 4.116], [8.883, 8.768, 5.766], [4.415, 5.928, 11.803], [6.784, 8.007, 0.192], [9.747, 8.561, 3.404], [0.109, 12.571, 12.651], [0.629, 1.919, 1.283], [12.334, 0.684, 10.013]], "Se": [[6.258, 9.268, 12.215], [6.044, 9.434, 4.15], [4.606, 4.378, 1.649], [3.897, 9.222, 7.037], [7.88, 5.505, 3.086], [6.439, 13.756, 9.006], [0.207, 10.289, 7.083], [7.501, 6.911, 6.664], [14.001, 13.449, 8.792], [7.352, 1.663, 1.854], [4.133, 10.419, 0.917], [4.77, 12.963, 5.123], [12.814, 3.136, 3.704], [9.399, 1.545, 12.246], [7.448, 4.726, 13.146], [7.039, 12.686, 12.995], [2.585, 1.123, 0.032], [2.013, 10.418, 3.902], [2.695, 2.341, 4.244], [7.576, 11.93, 2.251], [13.952, 13.785, 4.767], [9.709, 10.4, 13.813]], "Te": [[12.606, 2.279, 13.632], [0.474, 2.931, 7.837], [0.627, 5.744, 0.282], [0.878, 7.145, 8.629], [10.925, 8.653, 7.359], [11.913, 4.627, 10.709], [7.882, 4.243, 9.18], [9.446, 7.388, 10.924], [4.92, 2.535, 7.724], [10.402, 4.661, 6.565], [2.336, 4.289, 11.372], [2.975, 8.169, 11.551], [10.088, 0.917, 8.728], [8.389, 0.992, 5.249], [13.821, 6.635, 5.087], [8.869, 11.406, 9.761], [3.716, 5.799, 5.405], [10.867, 13.708, 2.078], [3.474, 12.308, 11.142], [0.595, 10.362, 11.384], [5.418, 2.148, 12.26], [11.605, 12.862, 11.872]]}}, "structure_as_vasp_had_left_it": {"cubic_cell_side_angstrom": 14.027, "positions_angstrom": {"Ga": [[2.531, 11.962, 1.989], [2.636, 1.844, 6.607], [7.011, 4.054, 1.436], [8.557, 9.781, 11.738], [12.237, 4.906, 13.352], [7.797, 2.962, 11.375], [1.307, 11.965, 5.69], [5.441, 7.792, 5.865], [7.521, 0.99, 13.595], [12.758, 9.101, 5.546], [8.366, 12.389, 4.675], [4.74, 6.456, 0.318], [11.675, 5.148, 4.32], [11.669, 8.822, 13.627], [5.628, 13.779, 11.269], [4.159, 10.694, 5.07]], "Ge": [[3.88, 0.094, 2.22], [7.109, 8.038, 9.265], [0.947, 3.896, 2.82], [5.487, 12.469, 0.943], [0.843, 8.046, 1.547], [4.889, 3.621, 4.269], [10.882, 6.586, 0.419], [13.546, 13.864, 2.298], [12.488, 8.766, 11.269], [4.354, 5.025, 7.98], [5.917, 10.381, 8.316], [0.315, 6.735, 11.23], [11.459, 10.817, 10.086], [0.287, 11.885, 1.01], [8.229, 9.586, 1.622], [12.451, 11.813, 7.946], [10.16, 6.239, 2.742], [2.977, 13.407, 6.778], [12.814, 5.361, 7.785], [5.905, 5.86, 9.764], [11.816, 13.306, 5.945], [13.084, 9.777, 1.345], [8.74, 6.729, 13.349], [2.983, 8.219, 0.189], [10.969, 1.695, 6.329], [9.665, 2.037, 3.04], [1.657, 0.354, 11.743], [2.094, 4.859, 8.869], [13.747, 2.564, 11.013], [1.783, 6.418, 3.282], [4.479, 12.489, 8.592], [7.316, 10.661, 6.116], [11.803, 9.928, 3.465], [10.743, 12.052, 4.104], [8.9, 8.782, 5.812], [4.399, 5.88, 11.849], [6.779, 8.009, 0.176], [9.746, 8.57, 3.427], [0.121, 12.563, 12.675], [0.624, 1.907, 1.251], [12.341, 0.682, 10.024]], "Se": [[6.263, 9.284, 12.21], [6.069, 9.451, 4.204], [4.606, 4.375, 1.662], [3.944, 9.289, 7.124], [7.859, 5.541, 3.072], [6.453, 13.834, 9.042], [0.223, 10.315, 7.105], [7.524, 6.946, 6.767], [0.002, 13.484, 8.804], [7.362, 1.66, 1.877], [4.144, 10.397, 0.948], [4.775, 13.006, 5.126], [12.821, 3.162, 3.642], [9.404, 1.495, 12.266], [7.475, 4.702, 13.164], [7.031, 12.682, 13.031], [2.594, 1.106, 0.038], [2.043, 10.415, 3.943], [2.668, 2.415, 4.189], [7.576, 11.932, 2.259], [13.985, 13.809, 4.749], [9.723, 10.406, 13.841]], "Te": [[12.611, 2.262, 13.609], [0.47, 3.006, 7.806], [0.578, 5.708, 0.247], [0.989, 7.191, 8.643], [10.959, 8.647, 7.395], [12.002, 4.701, 10.66], [7.914, 4.183, 9.195], [9.413, 7.394, 10.889], [4.92, 2.553, 7.625], [10.418, 4.645, 6.548], [2.334, 4.228, 11.401], [2.981, 8.132, 11.589], [10.1, 0.884, 8.718], [8.432, 1.01, 5.253], [13.775, 6.647, 5.096], [8.887, 11.433, 9.779], [3.717, 5.863, 5.452], [10.888, 13.722, 2.059], [3.469, 12.333, 11.138], [0.617, 10.35, 11.405], [5.421, 2.139, 12.312], [11.631, 12.859, 11.892]]}}, "electronic_dielectric_constant": null, "notes_on_the_results": {"why_null": "Values of tauc_gap_ev that aren't known to be sound are left out. Values of youngs_modulus_gpa, bulk_modulus_gpa and shear_modulus_gpa that aren't known to be sound are left out."}, "run_times": ["melt and quench on a learned NEP in LAMMPS, and an anneal on PET-MAD-S 1.6, 6 runs (95 to 101 atoms): 1,058 to 1,464 s each on 4 vCPUs (AMD EPYC).", "r²SCAN+rVV10 relaxation in our DFT code, 6 runs (95 to 101 atoms): 70 to 150 s each on 8 vCPUs (AMD EPYC).", "r²SCAN optical spectrum and HSE06 levels in our DFT code, 6 runs (95 to 101 atoms): 113 to 134 s each on 16 vCPUs (AMD EPYC)."]}